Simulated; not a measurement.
{"formula": "BaAgAs", "space_group": "I4_1md", "property": "effective masses", "method": {"name": "r²SCAN+rVV10 without spin–orbit coupling or phonons, as the bare bands' conductivity masses, averaged over each edge's carriers at 300 K", "program": "The DFT code and BoltzTraP2 26.3.1"}, "notes": ["A carrier's mass is the harmonic mean over directions.", "The distance to the next band is the least at one k-point, among the states within 0.1 eV of the edge.", "Coordinates of k are in the reciprocal axes of the conventional cell."], "caution": "Some of these results are doubtful; see the notes after them.", "structure": {"cell": {"a": 4.553, "c": 15.864}, "sites": [["Ba", "4a", 0, 0, 0], ["Ag", "4a", 0, 0, 0.4156], ["As", "4a", 0, 0, 0.5825]], "relaxed_in": "r²SCAN+rVV10", "starting_structure": "a calculated one from the Alexandria database"}, "values": {"electron_mass_mₑ": 0.081, "electron_masses_by_direction_mₑ": {"in the ab plane": 0.098, "along c": 0.06}, "electron_density_of_states_mass_mₑ": 0.074, "effective_density_of_conduction_states_at_300_K_per_cm3": 5e+17, "conduction_bottom_at": "Γ", "distance_to_the_next_conduction_band_eV": 1.36, "hole_mass_mₑ": 0.63, "hole_masses_by_direction_mₑ": {"in the ab plane": 0.59, "along c": 0.75}, "hole_density_of_states_mass_mₑ": 2.1, "effective_density_of_valence_states_at_300_K_per_cm3": 7.6e+19, "valence_top_at": "near k = (0.4, 0, 1)", "distance_to_the_next_valence_band_eV": 0.26}, "ground_state": {"method": "r²SCAN+rVV10", "program": "dft", "energy_above_hull_meV_per_atom": 42, "magnetic_order": "none"}, "notes_on_the_results": {"notes": ["The gap of these bands, 0.20 eV, is well under HSE06's with spin–orbit coupling, 0.54, so a light band's mass is probably too light.", "The remaining notes are on the crystal's structure and ground state.", "The crystal lies 42 meV per atom above another structure of this formula, a measured one (COD 7209304) in space group P6_3/mmc.", "In r²SCAN+rVV10, a gap as narrow as this crystal's is often half the real one, or less."], "on_the_method": {"known_error": "These bands' gap is far from HSE06's, which our tests don't cover, and a light band's mass can then be off by a factor of two or more."}}, "run_times": {"this_property": ["r²SCAN+rVV10 single point with band energies, 2 runs (6 atoms, 147 k-points): 6 s (bands at 1 k-point) and 14 s (bands at 48 k-points) on 4 vCPUs (Intel Xeon).", "r²SCAN+rVV10 single point with band energies, 5 runs (6 atoms, 147 k-points): from 9 s (bands at 176 k-points) to 18 s (bands at 320 k-points) on 16 vCPUs (AMD EPYC), summing to 62 s.", "BoltzTraP2, band interpolation and Boltzmann transport (6 atoms, 4 bands, 697 irreducible k-points): 20 s on 4 vCPUs (Intel Xeon).", "Together these used 19 vCPU-minutes."]}}